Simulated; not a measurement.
{"formula": "Zr2TcTl", "space_group": "P4/mmm", "property": "orbital make-up of the electronic states", "method": {"name": "r²SCAN, with Löwdin's projections of the states", "program": "our DFT code", "known_error": "In our tests on 61 crystals, our DFT code and VASP agreed within 0.05 eV on a centre and 1 point on a share nine times in ten, but another choice of orbitals often changes a share by 10 to 60% of itself, and typically moves a centre by 0.1 eV, or by 0.3 for an early metal's d and 0.7 for a metal's p."}, "notes": ["Our DFT code projects the states on free atoms' orbitals, made orthogonal by Löwdin's method, and our own script averages over energy, so counts and shares are approximate.", "A shell's centre is the mean energy of the middle 80% of its filled states, over all its element's atoms, and its marks are the means around their 10% and 90% points. Its count includes its share of the bonds, so a formally empty shell has one too.", "Energies are from the Fermi level, and states are counted down to −12 eV, or −17 for Zr 4d, Tl 6s and Tl 6p. A shell may have gaps between its marks, so its centre is a mean and needn't be a level. Weight in a distant band can pull a mark far out, and the centre too.", "Densities of states are of both spins, and are converged to about 5%, except beside narrow peaks and in dips. Those at the Fermi level are averaged over about 0.1 eV, so beside a steep edge they take in its tail.", "The rest of the states lies in shells that aren't named, such as most elements' outer s, or in no orbital, as between the atoms. Most metals' empty p shells aren't projected on, so their neighbours' counts and shares take in part of that weight.", "These states are calculated without spin–orbit coupling, which would split Tl 6p."], "structure": {"cell": {"a": 3.342, "c": 7.271}, "sites": [["Zr", "2g", 0, 0, 0.2145], ["Tc", "1c", 0.5, 0.5, 0], ["Tl", "1d", 0.5, 0.5, 0.5]], "relaxed_in": "r²SCAN", "starting_structure": "a calculated one from the Alexandria database"}, "values": {"filled_shells": {"Zr 4d": {"electrons_per_atom": 3.0, "centre_eV": -2.16, "lower_mark_eV": -4.5, "upper_mark_eV": -0.5}, "Tc 4d": {"electrons_per_atom": 6.2, "centre_eV": -2.23, "lower_mark_eV": -3.5, "upper_mark_eV": -1.1}, "Tl 6s": {"electrons_per_atom": 1.3, "centre_eV": -7.35, "lower_mark_eV": -9.2, "upper_mark_eV": -3.8}, "Tl 6p": {"electrons_per_atom": 2.3, "centre_eV": -2.68, "lower_mark_eV": -6.8, "upper_mark_eV": -0.7}}, "states_at_the_fermi_level_per_eV_per_atom": 0.35, "mean_states_per_eV_per_atom_in_ranges_from_the_fermi_level": {"−1.5 to 0 eV": 0.73, "−0.3 to 0 eV": 0.47, "0 to 0.3 eV": 0.26, "0 to 1.5 eV": 0.84}, "shares_at_the_fermi_level_percent": {"Zr 4d": 63, "Tc 4d": 13, "Tl 6p": 13, "Tl 6s": 2, "the rest": 9}, "states_at_the_fermi_level_per_eV_per_atom_of_its_element": {"Zr 4d": 0.44, "Tc 4d": 0.19, "Tl 6s": 0.023, "Tl 6p": 0.18}}, "ground_state": {"method": "r²SCAN", "program": "our DFT code", "energy_above_hull_meV_per_atom": 0, "magnetic_order": "none"}, "notes_on_the_results": {"notes": ["Within 1.5 eV of the Fermi level the density of states, per eV and atom and averaged over about 0.1 eV, is highest (1.43) at +1.45 eV. Within 1.5 eV of the Fermi level it is lowest (0.24) at +0.15 eV."]}, "run_times": {"this_property": ["Our DFT code, r²SCAN single point with density of states (4 atoms, 605 k-points, 3,600-point k-mesh for the density of states): 26 s on 4 vCPUs (Intel Xeon)."]}}